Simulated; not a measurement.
{"conductor": "Mo (bcc)", "boundary": "Σ3 (110) twist boundary", "disorientation_deg": 60.0, "guest": "Zn", "series": ["The resistance that guests add to the Σ3 (110) twist boundary of Mo (bcc)", "The resistance that Zn adds to conductors' grain boundaries"], "method": "Landauer transmission at zero bias between two semi-infinite perfect crystals, from plane-wave PAW DFT in our DFT code, in r²SCAN, PBEsol and LAK (the meta-GGA of Lebeda, Aschebrock and Kümmel), all on one structure. The junction's potential comes from a slab of 69 atoms, with about 15 Å or more of each crystal, k-points that span 38 Å or more, a Gaussian smearing of 0.1 eV and no search for lower electronic states. Each crystal's potential comes from a bulk run of its own. The plane waves fade out smoothly around 450 eV in r²SCAN, 300 eV in PBEsol and 570 eV in LAK. The conductance per area, G, is averaged over the electrons' energies at 300 K, with the atoms at rest, and is summed over 1,580 inequivalent k-points in r²SCAN, which the program refined. With G₁ and G₂ the perfect crystals' ballistic conductances, the specific resistance is 1/G − (1/G₁ + 1/G₂)/2, a formula that takes the arriving electrons' directions to be randomised. 1 fΩ m² is 10⁻¹⁵ Ω m². Those sizes and methods are of the cell with 4.75 guests per nm². The clean boundary has the same cutoffs, in its own repeat.", "structure_found_by": "The clean boundary is flat, ordered and at 0 K. 2,604 trials on interatomic potentials, ranked by the learned potential PET-MAD, proposed its forms. r²SCAN relaxed the best in a periodic bicrystal, whose boundaries are about 15 Å apart, and this is the lowest that ended soundly, or the simplest that ties with it. It was then set between two perfect crystals at r²SCAN's lattice, which were held at the offset of that bicrystal's grains, and r²SCAN relaxed the 20 Å between them again, in a slab with about 7 Å or more of each. At 1.19 guests per nm², a learned potential proposed the guest's sites, r²SCAN relaxed 7 of them, and the lowest sound one was taken. Each denser cell starts from that site in a smaller repeat, with no new search, so it needn't be the lowest form at its coverage, and whether it would form wasn't calculated. Every cell was relaxed as a bicrystal with guests at one of its two boundaries, whose grains could part and slide, and then between perfect crystals as the clean one was. The guests are an ordered array, and not a random one. The dilute guest had no moment over 0.1 μB, so no cell has spin.", "tests": "On 15 ordered grain boundaries in 11 conductors, 25 Å of each crystal in the slab changed the resistance by at most 0.5%. Relaxing a region about 10 Å thicker around each of those boundaries changed its resistance by at most 2%. As a second code, SIESTA with TBtrans repeated 200 of our smaller ordered boundaries in PBEsol, on the same structures and by the same formula. Of those, 95 had a guest, and 183 were drawn at random. It gave no result on 2 more. Our DFT code's whole resistance differed from SIESTA's by a median 1.3%, and by at most 20%. In seven null tests, in which the guest was the host's own atom in a shaken supercell, the resistance came within 1.5% of the clean boundary's, and our margin for a real change is twice that. Without the refined run, what the guests add in the main method moved by a median 0.2% of the clean boundary's resistance, and by at most 3%, in 51 cells of 19 cases. A null test at copper's coherent twin was then 3.6% off, so without that run the margin is 7% at a boundary that reflects under a tenth.", "lab_check": "We found no usable measurement of what a known amount of an impurity adds to a boundary's resistance. On elemental metals' clean boundaries this method missed its lab check, as in earlier studies, since real polycrystals resisted up to several times as much.", "the_dilute_site": {"about": "In r²SCAN, PBEsol and RPBE, on r²SCAN's structures, scaled to each method's lattice, at a fixed length and at 0 K. A negative energy favours the boundary over the guest's lowest site in the bulk. In 20 tests, twice the area moved such an energy by about 0.04 eV on average (3 to 6% of the mean size), and by 0.2 eV at most. The lab check above isn't of these energies.", "sort": "in place of Mo", "distance_from_the_boundary's_plane_A": 1.19, "segregation_energy_eV": {"r²SCAN": -0.15, "PBEsol": -0.12, "RPBE": -0.12}}, "by_coverage": [{"guests_per_nm2": 1.19, "guests'_spacing_along_their_rows_and_between_those_A": [9.5, 8.9], "doubts": ["Some of these results are doubtful; see the notes after them."], "results": {"r²SCAN": {"specific_resistance_fOhm_m2": 0.863, "conductance_per_fOhm_m2": 0.5791, "perfect_crystal's_ballistic_conductance_per_fOhm_m2": 1.16, "percent_of_channels_reflected": 49.9, "percent_that_must_reflect_for_want_of_a_channel_at_the_same_wavevector_of_this_cell": 7.0, "program's_estimate_of_the_k_sum's_error_in_the_conductance_percent": 0.7}, "PBEsol": {"specific_resistance_fOhm_m2": 0.831, "conductance_per_fOhm_m2": 0.6, "perfect_crystal's_ballistic_conductance_per_fOhm_m2": 1.2, "percent_of_channels_reflected": 49.9, "percent_that_must_reflect_for_want_of_a_channel_at_the_same_wavevector_of_this_cell": 6.0, "program's_estimate_of_the_k_sum's_error_in_the_conductance_percent": 0.7}, "LAK": {"specific_resistance_fOhm_m2": 0.902, "conductance_per_fOhm_m2": 0.555, "perfect_crystal's_ballistic_conductance_per_fOhm_m2": 1.11, "percent_of_channels_reflected": 50.1, "percent_that_must_reflect_for_want_of_a_channel_at_the_same_wavevector_of_this_cell": 7.0, "program's_estimate_of_the_k_sum's_error_in_the_conductance_percent": 0.7}}, "clean_boundary's_specific_resistance_fOhm_m2": {"r²SCAN": 0.76, "PBEsol": 0.741, "LAK": 0.792}, "added_resistance_fOhm_m2": {"r²SCAN": 0.103, "PBEsol": 0.09, "LAK": 0.111}, "added_as_percent_of_the_clean": {"r²SCAN": 14, "PBEsol": 12, "LAK": 14}, "agreement": "All 3 methods with a value have it raise the resistance, by 12% to 14%.", "in_r²SCAN": {"guest's_neighbours_within_1.25_times_its_shortest_bonds_A": {"Mo": [2.69, 2.7, 2.72, 2.73, 2.74, 2.74, 2.81, 2.84, 3.03, 3.05, 3.1, 3.11, 3.11]}, "widening_over_the_clean_boundary_A": -0.02, "grains'_slide_from_the_start_A": 0.13, "largest_change_in_a_distance_under_3.5_A_from_the_start_A": 0.07, "guest's_Bader_charge_e": -0.2}, "notes_on_the_results": {"doubts": ["In r²SCAN and PBEsol and LAK this cell or the clean one lacks the second, refined self-consistent run, so their difference is less sure."]}}, {"guests_per_nm2": 2.37, "guests'_spacing_along_their_rows_and_between_those_A": [5.5, 7.7], "doubts": ["Some of these results are doubtful; see the notes after them."], "results": {"r²SCAN": {"specific_resistance_fOhm_m2": 0.928, "conductance_per_fOhm_m2": 0.5578, "perfect_crystal's_ballistic_conductance_per_fOhm_m2": 1.16, "percent_of_channels_reflected": 51.8, "percent_that_must_reflect_for_want_of_a_channel_at_the_same_wavevector_of_this_cell": 8.0, "program's_estimate_of_the_k_sum's_error_in_the_conductance_percent": 0.7}, "PBEsol": {"specific_resistance_fOhm_m2": 0.887, "conductance_per_fOhm_m2": 0.5808, "perfect_crystal's_ballistic_conductance_per_fOhm_m2": 1.2, "percent_of_channels_reflected": 51.5, "percent_that_must_reflect_for_want_of_a_channel_at_the_same_wavevector_of_this_cell": 8.0, "program's_estimate_of_the_k_sum's_error_in_the_conductance_percent": 0.8}, "LAK": {"specific_resistance_fOhm_m2": 0.982, "conductance_per_fOhm_m2": 0.5316, "perfect_crystal's_ballistic_conductance_per_fOhm_m2": 1.11, "percent_of_channels_reflected": 52.2, "percent_that_must_reflect_for_want_of_a_channel_at_the_same_wavevector_of_this_cell": 9.0, "program's_estimate_of_the_k_sum's_error_in_the_conductance_percent": 0.8}}, "clean_boundary's_specific_resistance_fOhm_m2": {"r²SCAN": 0.76, "PBEsol": 0.741, "LAK": 0.792}, "added_resistance_fOhm_m2": {"r²SCAN": 0.168, "PBEsol": 0.146, "LAK": 0.19}, "added_as_percent_of_the_clean": {"r²SCAN": 22, "PBEsol": 20, "LAK": 24}, "agreement": "All 3 methods with a value have it raise the resistance, by 20% to 24%.", "in_r²SCAN": {"guest's_neighbours_within_1.25_times_its_shortest_bonds_A": {"Mo": [2.69, 2.7, 2.71, 2.73, 2.73, 2.73, 2.82, 2.84, 3.02, 3.05, 3.1, 3.1, 3.11]}, "widening_over_the_clean_boundary_A": -0.03, "grains'_slide_from_the_start_A": 0.14, "largest_change_in_a_distance_under_3.5_A_from_the_start_A": 0.06, "guest's_Bader_charge_e": -0.23}, "notes_on_the_results": {"doubts": ["In r²SCAN and PBEsol and LAK this cell or the clean one lacks the second, refined self-consistent run, so their difference is less sure."]}}, {"guests_per_nm2": 4.75, "guests'_spacing_along_their_rows_and_between_those_A": [2.7, 7.7], "doubts": ["Some of these results are doubtful; see the notes after them."], "results": {"r²SCAN": {"specific_resistance_fOhm_m2": 1.07, "conductance_per_fOhm_m2": 0.5173, "perfect_crystal's_ballistic_conductance_per_fOhm_m2": 1.16, "percent_of_channels_reflected": 55.3, "percent_that_must_reflect_for_want_of_a_channel_at_the_same_wavevector_of_this_cell": 11.0, "program's_estimate_of_the_k_sum's_error_in_the_conductance_percent": 0.7}, "PBEsol": {"specific_resistance_fOhm_m2": 1.02, "conductance_per_fOhm_m2": 0.539, "perfect_crystal's_ballistic_conductance_per_fOhm_m2": 1.2, "percent_of_channels_reflected": 55.0, "percent_that_must_reflect_for_want_of_a_channel_at_the_same_wavevector_of_this_cell": 11.0, "program's_estimate_of_the_k_sum's_error_in_the_conductance_percent": 0.7}, "LAK": {"specific_resistance_fOhm_m2": 1.13, "conductance_per_fOhm_m2": 0.4937, "perfect_crystal's_ballistic_conductance_per_fOhm_m2": 1.11, "percent_of_channels_reflected": 55.6, "percent_that_must_reflect_for_want_of_a_channel_at_the_same_wavevector_of_this_cell": 11.0, "program's_estimate_of_the_k_sum's_error_in_the_conductance_percent": 0.7}}, "clean_boundary's_specific_resistance_fOhm_m2": {"r²SCAN": 0.76, "PBEsol": 0.741, "LAK": 0.792}, "added_resistance_fOhm_m2": {"r²SCAN": 0.309, "PBEsol": 0.279, "LAK": 0.334}, "added_as_percent_of_the_clean": {"r²SCAN": 41, "PBEsol": 38, "LAK": 42}, "agreement": "All 3 methods with a value have it raise the resistance, by 38% to 42%.", "in_r²SCAN": {"guest's_neighbours_within_1.25_times_its_shortest_bonds_A": {"Mo": [2.67, 2.67, 2.68, 2.79, 2.81, 2.83, 2.95, 2.96, 2.97, 3.3, 3.31], "Zn": [2.73, 2.73]}, "widening_over_the_clean_boundary_A": -0.06, "grains'_slide_from_the_start_A": 0.06, "largest_change_in_a_distance_under_3.5_A_from_the_start_A": 0.23, "guest's_Bader_charge_e": -0.16}, "notes_on_the_results": {"doubts": ["In r²SCAN and PBEsol and LAK this cell or the clean one lacks the second, refined self-consistent run, so their difference is less sure."]}}], "the_boundary": {"about": "In r²SCAN, for the clean boundary in the periodic bicrystal. A bond joins atoms within 3.8 Å. An atom is disturbed if its neighbours lie, as a root mean square, over a tenth of the shortest bond from their places in either grain.", "lattice_constants_A": [3.151, 3.151, 3.151], "energy_J_m2": 0.673, "excess_volume_A3_per_A2": 0.07, "repeat's_area_A2": 21.1, "the_boundary's_plane_is": "no mirror or glide plane", "disturbed_atoms_per_nm2": 28.5, "net_bonds_missing_per_nm2": 0.0, "shortest_distances_A": {"bicrystal": {"Mo–Mo": 2.7}, "bulk": {"Mo–Mo": 2.73}}}, "structure_at_4.75_guests_per_nm2": {"guest's_place_among_the_atoms_between_counted_from_0": 13, "repeat_in_the_plane_A": [[7.7178, 0.0, 0.0], [0.0, 2.7287, 0.0]], "lower_crystal": {"fills_the_heights_below_A": 3.387, "vectors_A": [[0.0, -2.7287, 0.0], [2.5726, 0.9096, 0.0], [-1.2863, 0.9096, 2.2279]], "atoms_A": [["Mo", 5.136, 0.459, 6.729]]}, "atoms_between_A": [["Mo", 6.421, 2.279, 4.505], ["Mo", 1.274, 0.457, 4.5], ["Mo", 3.848, 1.371, 4.501], ["Mo", 2.56, 2.278, 6.726], ["Mo", 5.132, 0.458, 6.728], ["Mo", -0.011, 1.373, 6.733], ["Mo", 3.842, 1.373, 8.95], ["Mo", 6.421, 2.276, 8.948], ["Mo", 1.275, 0.456, 8.966], ["Mo", 5.13, 0.46, 11.158], ["Mo", 2.577, 2.28, 11.168], ["Mo", 7.703, 1.343, 11.186], ["Mo", 1.314, 0.469, 13.357], ["Zn", 6.447, 2.518, 13.389], ["Mo", 3.912, 1.316, 13.416], ["Mo", -0.007, 1.281, 15.592], ["Mo", 5.143, 2.183, 15.693], ["Mo", 2.595, 0.331, 15.699], ["Mo", 1.265, 2.166, 17.871], ["Mo", 6.421, 0.342, 17.88], ["Mo", 3.845, 1.239, 17.897], ["Mo", 7.703, 1.245, 20.096], ["Mo", 2.554, 0.336, 20.107], ["Mo", 5.131, 2.161, 20.108], ["Mo", 1.269, 2.159, 22.333], ["Mo", 3.843, 1.247, 22.337], ["Mo", 6.418, 0.338, 22.332]], "upper_crystal": {"fills_the_heights_above_A": 23.448, "vectors_A": [[2.5726, -0.9096, 0.0], [0.0, 2.7287, 0.0], [-1.2863, -0.9096, 2.2279]], "atoms_A": [["Mo", 1.27, -0.571, 22.334]]}}, "run_times": ["r²SCAN relaxation between two leads, in our DFT code, 2 runs (45 atoms): 91 to 121 s each on 16 vCPUs (AMD EPYC, AMD EPYC 9755).", "r²SCAN relaxation of a bicrystal and its third vector, in our DFT code, 2 runs (78 to 156 atoms): 13 to 18 s each on one H100.", "r²SCAN relaxation of a bicrystal and its third vector, in our DFT code, 2 runs (78 to 156 atoms): 87 to 231 s each on 32 vCPUs (AMD EPYC 9755).", "r²SCAN relaxation between two leads, in our DFT code, 2 runs (90 to 180 atoms): 159 to 347 s each on 32 vCPUs (AMD EPYC, AMD EPYC 9755).", "r²SCAN transmission in our DFT code, 2 runs (138 to 276 atoms): 172 to 578 s each on one H100.", "PBEsol transmission in our DFT code, 2 runs (138 to 276 atoms): 194 to 498 s each on one H100.", "LAK transmission in our DFT code, 2 runs (138 to 276 atoms): 224 to 771 s each on one H100.", "r²SCAN transmission in our DFT code, 2 runs (69 atoms): 2,526 to 2,559 s each on 16 vCPUs (AMD EPYC 9755, Intel Xeon 6975P-C).", "PBEsol transmission in our DFT code, 2 runs (69 atoms): 1,993 to 2,488 s each on 16 vCPUs (AMD EPYC 9755, Intel Xeon).", "LAK transmission in our DFT code, 2 runs (69 atoms): 1,704 to 3,972 s each on 16 vCPUs (AMD EPYC, AMD EPYC 9755).", "r²SCAN relaxation of a bicrystal and its third vector, in our DFT code, 2 runs (39 atoms): 41 to 121 s each on 16 vCPUs (AMD EPYC 9755, Intel Xeon)."]}